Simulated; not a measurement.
{"material": "SnSe on BiOI", "family": "stacked monolayers of unlike semiconductors", "design": {"first": "BiOI", "second": "SnSe"}, "what": "The band offsets of one monolayer on another. The barrier for an electron is the second sheet's conduction edge less the first's, and for a hole the first's valence edge less the second's. Where a sheet's two faces are of different elements, the one named last faces the other sheet. A polar sheet's free structure may be given either way up. No sheet's stability was tested. Structures are Cartesian, in Å.", "method": "Each free sheet is relaxed in r²SCAN+rVV10 within its structure type, after a rough relaxation in PBEsol. Its band edges against the vacuum are HSE06's, with r²SCAN's shift by spin–orbit coupling. A slightly strained common cell, relaxed in r²SCAN+rVV10, adds the dipole that joining makes. It stands for a twisted or incommensurate stack, on which the spacing and binding depend. The sheets' mixing of states and screening of each other are left out, as are excitons, and an alloy is one ordered cell. All is in VASP, without spin polarisation.", "check_against_measurements": {"summary": "No barrier for electrons was scored against a measurement in this family. Five between dichalcogenides of Mo, W or Pt were missed by 0.07 eV on average (Baranowski 2017, Li 2021, Catanzaro 2023, Zhao 2024, Zhang 2025). The one that was found for another sheet, from MoS₂ into BN, is converted from two measurements for holes that disagree (Xing 2020, Huberich 2026), and the calculation is 1.3 eV under their mean. The barrier for holes failed its check, mostly through doubtful measurements that it missed by up to 2.8 eV, as from WSe₂ into SnS₂ (Zribi 2019). It was 0.4 to 0.5 eV too small into BN from three dichalcogenides (Ulstrup 2019, Sushko 2020, Magorrian 2022), and 0.4 too large from MoSe₂ into PbI₂ (Xiao 2020). From WS₂ into GaS it is 0.97 eV, against 0.58 for stoichiometric GaS and 0.92 for a sulphur-poor film (Lu 2021). The least change below is a guess from those misses. No binding energy was checked.", "properties": {"barrier for electrons": {"bar": "unchecked", "least_change_taken_as_resolved": "0.6 eV"}}, "failed": {"barrier for holes": "an error in a change of 1.12 eV, against a bar of 0.35 and 1.07 for predicting no change, mostly through three doubtful measurements among nine"}}, "caution": "Some of these results are doubtful; see the notes after them.", "first": {"name": "BiOI", "formula": "BiOI", "structure_type": "square, like PbFCl", "edges_against_the_facing_vacuum_eV": {"r2SCAN": {"valence": -6.579, "conduction": -4.633}, "HSE06": {"valence": -6.897, "conduction": -4.55}, "HSE06_with_spin_orbit_shift": {"valence": -6.764, "conduction": -4.75}}, "edges_in_this_cell's_zone": ["0.72 Å⁻¹ from Γ", "Γ"], "gap_eV": 2.015, "least_direct_gap_eV": 2.223, "vacuum_rise_from_far_to_facing_side_eV": 0.0, "before_relaxing": {"symbols": ["I", "Bi", "O", "O", "Bi", "I"], "cell": [[3.876, 0.0, 0.0], [0.0, 3.876, 0.0], [0.0, 0.0, 19.9368]], "positions": [[0.0, 1.938, 7.0], [1.938, 0.0, 8.76], [0.0, 0.0, 9.9684], [1.938, 1.938, 9.9684], [0.0, 1.938, 11.1768], [1.938, 0.0, 12.9368]]}, "relaxed": {"symbols": ["I", "Bi", "O", "O", "Bi", "I"], "cell": [[3.985618, 0.0, 0.0], [0.0, 3.985618, 0.0], [0.0, 0.0, 20.15676]], "positions": [[0.0, 1.992809, 7.0], [1.992809, 0.0, 8.855105], [0.0, 0.0, 10.07838], [1.992809, 1.992809, 10.07838], [0.0, 1.992809, 11.301655], [1.992809, 0.0, 13.15676]]}}, "second": {"name": "SnSe", "formula": "SnSe", "structure_type": "puckered, like black phosphorus", "edges_against_the_facing_vacuum_eV": {"r2SCAN": {"valence": -4.606, "conduction": -3.235}, "HSE06": {"valence": -4.74, "conduction": -3.15}, "HSE06_with_spin_orbit_shift": {"valence": -4.735, "conduction": -3.224}}, "edges_in_this_cell's_zone": ["0.56 Å⁻¹ from Γ", "0.63 Å⁻¹ from Γ"], "gap_eV": 1.51, "least_direct_gap_eV": 1.711, "vacuum_rise_from_far_to_facing_side_eV": -0.0, "before_relaxing": {"symbols": ["Sn", "Se", "Sn", "Se"], "cell": [[4.2735, 0.0, 0.0], [0.0, 4.7138, 0.0], [0.0, 0.0, 16.7454]], "positions": [[0.0, 0.188552, 9.7454], [2.13675, 2.168348, 9.7454], [2.13675, 2.545452, 7.0], [0.0, -0.188552, 7.0]]}, "relaxed": {"symbols": ["Sn", "Se", "Sn", "Se"], "cell": [[4.174051, 0.0, 0.0], [0.0, 4.486078, 0.0], [0.0, 0.0, 16.911539]], "positions": [[0.0, 0.180593, 9.911539], [2.087026, 2.062446, 9.670984], [2.087026, 2.423632, 7.0], [0.0, 4.305485, 7.240555]]}}, "alignment": "type III, with the conduction edge of BiOI 0.10 eV below the valence edge of SnSe", "barriers_from_first_into_second_eV": {"electron": 1.607, "hole": -2.111}, "stack": {"principal_strains": [[0.0006, -0.0181], [0.0192, -0.0006]], "spacing_A": 3.537, "rigid_binding_meV_per_A2": 15.02, "rise_of_second_sheet_by_the_dipole_eV": 0.081, "before_relaxing": {"symbols": ["I", "Bi", "O", "O", "Bi", "I", "I", "Bi", "O", "O", "Bi", "I", "I", "Bi", "O", "O", "Bi", "I", "I", "Bi", "O", "O", "Bi", "I", "I", "Bi", "O", "O", "Bi", "I", "I", "Bi", "O", "O", "Bi", "I", "I", "Bi", "O", "O", "Bi", "I", "I", "Bi", "O", "O", "Bi", "I", "I", "Bi", "O", "O", "Bi", "I", "I", "Bi", "O", "O", "Bi", "I", "I", "Bi", "O", "O", "Bi", "I", "Sn", "Se", "Sn", "Se", "Sn", "Se", "Sn", "Se", "Sn", "Se", "Sn", "Se", "Sn", "Se", "Sn", "Se", "Sn", "Se", "Sn", "Se", "Sn", "Se", "Sn", "Se", "Sn", "Se", "Sn", "Se", "Sn", "Se", "Sn", "Se", "Sn", "Se", "Sn", "Se"], "cell": [[12.562958, 0.0, 0.0], [-3.976912, 13.664225, 0.0], [0.0, 0.0, 27.082299]], "positions": [[9.37494, 3.105506, 7.0], [8.080822, 5.58991, 8.855105], [9.974721, 4.968809, 10.07838], [7.481041, 3.726607, 10.07838], [9.37494, 3.105506, 11.301655], [8.080822, 5.58991, 13.15676], [4.198466, 13.043123, 7.0], [6.88126, 1.863303, 8.855105], [8.775159, 1.242202, 10.07838], [6.281479, 0.0, 10.07838], [4.198466, 13.043123, 11.301655], [6.88126, 1.863303, 13.15676], [6.786703, 8.074315, 7.0], [5.492585, 10.558719, 8.855105], [7.386484, 9.937618, 10.07838], [4.892804, 8.695416, 10.07838], [6.786703, 8.074315, 11.301655], [5.492585, 10.558719, 13.15676], [5.587141, 4.347708, 7.0], [4.293023, 6.832112, 8.855105], [6.186922, 6.211011, 10.07838], [3.693242, 4.968809, 10.07838], [5.587141, 4.347708, 11.301655], [4.293023, 6.832112, 13.15676], [4.38758, 0.621101, 7.0], [3.093461, 3.105506, 8.855105], [4.987361, 2.484404, 10.07838], [2.49368, 1.242202, 10.07838], [4.38758, 0.621101, 11.301655], [3.093461, 3.105506, 13.15676], [2.998904, 9.316517, 7.0], [1.704786, 11.800921, 8.855105], [3.598685, 11.17982, 10.07838], [1.105005, 9.937618, 10.07838], [2.998904, 9.316517, 11.301655], [1.704786, 11.800921, 13.15676], [1.799343, 5.58991, 7.0], [0.505224, 8.074315, 8.855105], [2.399124, 7.453213, 10.07838], [-0.094557, 6.211011, 10.07838], [1.799343, 5.58991, 11.301655], [0.505224, 8.074315, 13.15676], [0.599781, 1.863303, 7.0], [-0.694338, 4.347708, 8.855105], [1.199562, 3.726607, 10.07838], [11.268839, 2.484404, 10.07838], [0.599781, 1.863303, 11.301655], [-0.694338, 4.347708, 13.15676], [7.986265, 11.800921, 7.0], [10.669059, 0.621101, 8.855105], [0.0, 0.0, 10.07838], [6.092366, 12.422022, 10.07838], [7.986265, 11.800921, 11.301655], [10.669059, 0.621101, 13.15676], [-0.788894, 10.558719, 7.0], [-2.083013, 13.043123, 8.855105], [-0.189113, 12.422022, 10.07838], [-2.682794, 11.17982, 10.07838], [-0.788894, 10.558719, 11.301655], [-2.083013, 13.043123, 13.15676], [-1.988456, 6.832112, 7.0], [9.280383, 9.316517, 8.855105], [-1.388675, 8.695416, 10.07838], [8.680603, 7.453213, 10.07838], [-1.988456, 6.832112, 11.301655], [9.280383, 9.316517, 13.15676], [0.312828, 0.353357, 17.17076], [2.436122, 2.264014, 17.411315], [2.441778, 2.630728, 20.082299], [0.377419, 4.541384, 19.841744], [0.383075, 4.908099, 17.17076], [2.506369, 6.818755, 17.411315], [2.512025, 7.185469, 20.082299], [0.447666, 9.096126, 19.841744], [0.453322, 9.46284, 17.17076], [2.576616, 11.373497, 17.411315], [2.582272, 11.740211, 20.082299], [0.517913, 13.650867, 19.841744], [4.500481, 0.353357, 17.17076], [6.623775, 2.264014, 17.411315], [6.629431, 2.630728, 20.082299], [4.565072, 4.541384, 19.841744], [4.570727, 4.908099, 17.17076], [6.694022, 6.818755, 17.411315], [6.699678, 7.185469, 20.082299], [4.635318, 9.096126, 19.841744], [4.640974, 9.46284, 17.17076], [6.764269, 11.373497, 17.411315], [6.769925, 11.740211, 20.082299], [4.705565, 13.650867, 19.841744], [8.688133, 0.353357, 17.17076], [10.811428, 2.264014, 17.411315], [10.817083, 2.630728, 20.082299], [8.752724, 4.541384, 19.841744], [8.75838, 4.908099, 17.17076], [10.881675, 6.818755, 17.411315], [-1.675628, 7.185469, 20.082299], [8.822971, 9.096126, 19.841744], [8.828627, 9.46284, 17.17076], [-1.611037, 11.373497, 17.411315], [-1.605381, 11.740211, 20.082299], [8.893218, 13.650867, 19.841744]]}, "relaxed": {"symbols": ["I", "Bi", "O", "O", "Bi", "I", "I", "Bi", "O", "O", "Bi", "I", "I", "Bi", "O", "O", "Bi", "I", "I", "Bi", "O", "O", "Bi", "I", "I", "Bi", "O", "O", "Bi", "I", "I", "Bi", "O", "O", "Bi", "I", "I", "Bi", "O", "O", "Bi", "I", "I", "Bi", "O", "O", "Bi", "I", "I", "Bi", "O", "O", "Bi", "I", "I", "Bi", "O", "O", "Bi", "I", "I", "Bi", "O", "O", "Bi", "I", "Sn", "Se", "Sn", "Se", "Sn", "Se", "Sn", "Se", "Sn", "Se", "Sn", "Se", "Sn", "Se", "Sn", "Se", "Sn", "Se", "Sn", "Se", "Sn", "Se", "Sn", "Se", "Sn", "Se", "Sn", "Se", "Sn", "Se", "Sn", "Se", "Sn", "Se", "Sn", "Se"], "cell": [[12.562958, 0.0, 0.0], [-3.976912, 13.664225, 0.0], [0.0, 0.0, 26.66961]], "positions": [[9.372544, 3.103864, 7.001109], [8.080426, 5.589045, 8.875764], [9.971787, 4.966445, 10.097584], [7.475986, 3.727099, 10.125866], [9.376257, 3.105638, 11.349513], [8.066513, 5.610552, 13.210052], [4.198161, 13.042424, 7.001533], [6.87884, 1.865608, 8.877098], [8.77552, 1.239291, 10.100601], [2.304514, 13.663889, 10.127442], [4.197094, 13.047354, 11.352292], [6.883926, 1.861586, 13.22949], [6.786325, 8.075538, 7.001311], [5.495309, 10.559628, 8.876587], [7.387489, 9.942662, 10.099496], [4.890797, 8.696498, 10.125076], [6.780947, 8.068896, 11.347436], [5.49855, 10.570672, 13.224713], [5.585184, 4.347203, 7.001302], [4.290888, 6.833198, 8.873679], [6.181847, 6.213261, 10.102241], [3.692402, 4.969492, 10.126223], [5.578361, 4.345083, 11.351548], [4.295862, 6.8419, 13.247204], [4.387793, 0.622634, 7.002333], [3.090177, 3.104311, 8.876362], [4.984523, 2.485218, 10.103264], [2.493752, 1.241118, 10.129103], [4.385683, 0.618156, 11.354358], [3.090428, 3.112076, 13.239006], [2.999604, 9.316713, 7.000511], [1.709188, 11.802127, 8.874974], [3.599846, 11.180681, 10.104244], [1.109831, 9.936987, 10.12405], [2.998583, 9.319565, 11.352945], [1.697356, 11.792588, 13.237577], [1.79891, 5.588962, 7.001349], [0.504889, 8.075335, 8.874716], [2.400733, 7.450521, 10.105798], [-0.093961, 6.206872, 10.122858], [1.801583, 5.592156, 11.352779], [0.507378, 8.044365, 13.223038], [0.600149, 1.863453, 7.0], [-0.69225, 4.344236, 8.875109], [1.19717, 3.723944, 10.102699], [11.266568, 2.482361, 10.126958], [0.603292, 1.859133, 11.353819], [-0.727034, 4.338943, 13.222514], [7.986791, 11.802046, 7.000424], [10.667607, 0.622667, 8.874875], [0.001221, 0.001459, 10.101514], [6.093274, 12.425215, 10.128069], [7.985477, 11.805939, 11.349603], [10.677074, 0.616163, 13.238506], [-0.786596, 10.559435, 7.001814], [-2.082407, 13.041218, 8.874105], [-0.187358, 12.424211, 10.100581], [-2.67803, 11.182482, 10.124175], [-0.784503, 10.563039, 11.349261], [-2.069884, 13.044398, 13.237497], [10.574357, 6.831606, 7.001697], [9.279043, 9.316644, 8.87698], [-1.384084, 8.69385, 10.098004], [8.677947, 7.454091, 10.121753], [-1.982466, 6.830447, 11.345578], [9.300617, 9.321195, 13.198541], [0.319728, 0.364311, 16.752869], [2.414254, 2.239202, 16.984178], [2.458287, 2.649355, 19.650775], [0.361063, 4.522667, 19.450718], [0.416493, 4.931442, 16.779971], [2.498512, 6.817595, 16.960025], [2.532816, 7.20227, 19.638123], [0.432751, 9.077339, 19.447481], [0.469556, 9.490215, 16.779701], [2.571469, 11.361999, 16.991371], [2.602597, 11.759741, 19.654322], [0.504291, 13.624154, 19.388075], [4.516426, 0.380459, 16.723242], [6.606771, 2.255952, 17.00698], [6.642288, 2.653904, 19.66961], [4.54392, 4.523744, 19.405492], [4.594375, 4.925189, 16.730568], [6.687824, 6.80214, 16.947589], [6.711898, 7.189586, 19.630059], [4.624486, 9.077354, 19.437916], [4.652137, 9.466561, 16.764504], [6.744041, 11.365823, 16.957911], [6.782955, 11.758686, 19.630871], [4.691437, 13.637325, 19.410839], [8.694756, 0.367031, 16.737881], [10.791535, 2.253577, 16.958091], [10.831099, 2.645109, 19.636284], [8.738805, 4.528733, 19.462519], [8.787236, 4.901934, 16.784029], [-1.694221, 6.810775, 16.924694], [-1.658006, 7.195625, 19.616534], [8.806533, 9.075033, 19.502773], [8.830745, 9.461791, 16.831448], [-1.63622, 11.361278, 16.951837], [-1.591738, 11.760871, 19.626581], [-3.68775, 13.631298, 19.425526]]}}, "notes_on_the_results": {"warnings": ["Whatever its alignment is said to be, the junction has next to no gap, by HSE06's or r²SCAN's edges or at the k-points of the strained stack. Electrons can then cross between the sheets, which the stack's coarse k-mesh counts badly, so the dipole, the barriers and the type of alignment are unreliable."]}, "run_times": ["r²SCAN+rVV10 relaxation of a free sheet in VASP, on 8×8 k-points, 2 runs (4 to 6 atoms): 801 to 1,652 s each on 16 vCPUs (AMD EPYC).", "r²SCAN and HSE06 bands of a free sheet in VASP, on 12×12 k-points (6 atoms): 904 s on 16 vCPUs (AMD EPYC).", "r²SCAN bands of a free sheet with spin–orbit coupling in VASP, on 24×24 k-points (6 atoms): 662 s on 16 vCPUs (AMD EPYC).", "r²SCAN and HSE06 bands of a free sheet in VASP, on 12×10 k-points (4 atoms): 305 s on 16 vCPUs (AMD EPYC).", "r²SCAN bands of a free sheet with spin–orbit coupling in VASP, on 36×30 k-points (4 atoms): 1,364 s on 16 vCPUs (AMD EPYC).", "r²SCAN+rVV10 search for the stack's spacing in VASP, on 2×2 k-points (102 atoms): 6,133 s on 60 vCPUs (Intel Xeon).", "r²SCAN+rVV10 relaxation of the stack in VASP, on 2×2 k-points, 2 runs (102 atoms): 3,406 to 5,345 s each on 60 vCPUs (AMD EPYC).", "r²SCAN+rVV10 energy and dipole of the stack in VASP, on 2×2 k-points (102 atoms): 2,860 s on 60 vCPUs (AMD EPYC).", "r²SCAN+rVV10 energy and dipole of the stack's lower sheet in VASP, on 2×2 k-points (66 atoms): 1,340 s on 60 vCPUs (Intel Xeon).", "r²SCAN+rVV10 energy and dipole of the stack's upper sheet in VASP, on 2×2 k-points (36 atoms): 523 s on 60 vCPUs (Intel Xeon)."]}